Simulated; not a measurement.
{"formula": "Sc2SbP", "space_group": "P6_3/mmc", "property": "Bader charges", "method": {"name": "r²SCAN, with Bader's analysis of the density", "program": "our DFT code", "known_error": "In our tests on over 100 crystals, our DFT code's and VASP's mean charges of an element differed by 0.01 e in the median, and by about 0.3 e at most, in perchlorates, where our DFT code's match a calculation with all the electrons."}, "notes": ["A Bader charge is not an oxidation state: in a salt it's usually smaller, and in an alloy it also counts how the atoms share the space.", "Our own script averages the atoms' charges, and gives any maximum of the density on a bond between two like atoms of a non-metal or metalloid to those atoms.", "Electrons between the atoms, as in an electride, count as an atom's unless the density has a maximum there.", "The values leave out spin–orbit coupling."], "structure": {"cell": {"a": 3.92, "c": 13.232}, "sites": [["Sc", "4f", "1/3", "2/3", 0.6095], ["Sb", "2c", "1/3", "2/3", 0.25], ["P", "2a", 0, 0, 0]], "relaxed_in": "r²SCAN", "starting_structure": "a calculated one, made by putting other elements into a structure from the Materials Project or the Crystallography Open Database and relaxing it with the learned potential PET-OMat"}, "values": {"mean_charges_e": {"Sc": 1.64, "Sb": -1.45, "P": -1.83}, "mean_basin_volumes_Å3": {"Sc": 11.4, "Sb": 35.9, "P": 29.4}}, "ground_state": {"method": "r²SCAN", "program": "our DFT code", "energy_above_hull_meV_per_atom": 23, "magnetic_order": "none"}, "run_times": {"this_property": ["Our DFT code, r²SCAN single point with Bader charges (8 atoms, 676 k-points): 15 s on 4 vCPUs (AMD EPYC)."]}}